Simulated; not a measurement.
{"material": "amorphous SiO₂/largely crystalline HfO₂ with an oxide layer of 75% La and 25% Ac", "family": "dipole layers between amorphous silica and largely crystalline hafnia", "design": {"dopant": "Ac", "codopant": "La", "share": 75}, "added_cations_1e14_per_cm2": {"Ac": 1.81, "La": 5.44}, "method": "Learned potentials made this structure. NEP89 quenched the two films, and PET-MAD relaxed them, and then, with every mass set to 25 u, melted the middle of the stack at 5000 K, held it at 3200 K for 4.5 ps, cooled it to 1400 K in 9 ps and then to 100 K, and relaxed it. r²SCAN at 500 eV (PAW, Γ point, dipole correction) then relaxed it for up to 12 steps, towards 0.12 eV/Å. Atoms tagged 0 stayed where the potentials put them, and those tagged 2 moved as one body. The undoped stacks' and crystalline oxides' values were calculated beforehand in the DFT code, with the same PAW files. A threshold shift is the vacuum step of a blank, which is the same stack with a layer of HfO₂, less this stack's.", "check_against_measurements": "This method missed its check: for six elements, differences between mean shifts were 0.32 V off, where 0.25 was allowed and predicting no change gives 0.44. That supports a large change's direction, and not its size. The other quantities are unchecked. No measured shift was compared for Ac.", "limits": "There is no silicon channel, gate metal or fixed charge, and the layer was put at the interface by hand. The potentials have no explicit long-range electrostatics. PET-MAD's energies favour large dipoles more than r²SCAN's do, so it probably exaggerates differences between layers. The slab's free faces can set its gap. The melt's height is fixed by an assumed volume for each oxide, which the added thickness mostly repeats.", "note": "This is one small glass. Its step scatters from glass to glass by 0.6 to 1.2 V, depending on the layer, so only the mean of many is a prediction. A state's shares are as the DFT code divides it among the atoms, and another division would give other shares.", "zero_of_the_shifts": "The blank only adds HfO₂ to HfO₂, which should shift nothing, yet its vacuum step lies 0.26 ± 0.05 V from that of the stack with no layer, for an unknown cause. So the zero of these shifts is unsure by about that much, and those from the blank were mostly more negative than the measured ones.", "threshold_shift_of_all_cells_V": {"mean": -0.598, "standard_error": 0.068, "cells": 128, "mean_from_the_stack_with_no_layer": -0.333}, "r2SCAN": {"vacuum_step_hafnia_less_silica_eV": -0.078, "slab_gap_eV": 3.746, "highest_filled_state_shares": {"O": 0.96, "Si": 0.0, "Hf": 0.04, "Ac": 0.0, "La": 0.0}, "lowest_empty_state_shares": {"O": 0.47, "Si": 0.07, "Hf": 0.06, "Ac": 0.03, "La": 0.38}, "threshold_shift_V": -1.514, "largest_force_left_eV_per_angstrom": 0.114, "dopants": {"Ac": {"effective_coordination_number": 6.1, "oxygen_bond_angstrom": 2.588, "share_of_its_oxygens_on_Si": 0.36, "share_of_its_oxygens_on_Hf": 0.71}, "La": {"effective_coordination_number": 4.22, "oxygen_bond_angstrom": 2.37, "share_of_its_oxygens_on_Si": 0.44, "share_of_its_oxygens_on_Hf": 0.6}}, "Si_O_Si_bridges": 41, "oxygens_on_one_Si": 14, "O_O_bonds": 0}, "structure_from_the_learned_potentials": {"cell_angstrom": [10.5, 10.5, 29.0], "elements": "O O O Si O Si O Si O O O Si Si O Si O Si O O Si O O O Si Si O O O Si Si O Si O Si O Si O Si O Si O O Si O Si O O O O Si O O O O O O O O O O Si O Si O Si O O O O O Si O O O O O Hf O Hf Hf Hf Hf O O O O Hf O O Hf O O Hf O O Hf O O Hf O O O Hf O O O O Hf O Hf Hf O O O Hf O Hf O Hf O Hf O O Hf O O O O O O O O O O Hf Hf O Hf O Hf O O Hf O O O Ac Ac La O O O O La O O O La La La O O La O", "tags": "00010110010111000001011011011100011010101001101101001010110000110101000111112111221121212222221222112111212122122211121211122221211211212212211211111111111111111111", "positions_angstrom": [[5.747, 2.725, 7.48], [1.735, 3.892, 5.511], [0.318, 4.396, 7.657], [6.385, 2.983, 8.941], [6.294, 5.914, 7.34], [4.678, 3.569, 11.366], [1.396, 3.61, 9.97], [0.259, 4.372, 6.03], [9.318, 0.576, 5.249], [7.098, 3.744, 17.73], [5.131, 6.697, 5.244], [10.458, 6.856, 10.996], [0.8, 4.862, 9.129], [1.196, 1.219, 11.351], [8.843, 1.992, 5.909], [10.344, 5.91, 5.627], [7.461, 5.685, 8.442], [9.013, 8.357, 5.889], [1.593, 8.544, 7.613], [7.505, 6.635, 11.455], [6.5, 4.325, 5.289], [5.615, 8.998, 9.691], [5.02, 9.878, 12.153], [5.953, 2.95, 5.89], [1.671, 7.774, 9.02], [6.565, 7.892, 11.881], [3.918, 0.04, 8.476], [10.156, 5.491, 10.127], [2.396, 3.062, 14.083], [4.262, 8.97, 8.821], [9.634, 3.344, 5.419], [9.035, 6.769, 6.091], [1.346, 0.962, 8.282], [1.842, 2.656, 11.226], [5.612, 3.016, 12.597], [6.416, 5.857, 5.71], [9.029, 7.243, 11.683], [2.049, 9.017, 6.131], [7.059, 1.744, 9.718], [10.226, 0.905, 8.312], [7.241, 6.375, 9.884], [4.352, 7.884, 7.582], [3.193, 3.701, 6.239], [1.812, 6.151, 8.911], [7.164, 3.315, 16.159], [0.735, 9.336, 5.273], [3.03, 8.358, 9.77], [7.476, 8.914, 18.093], [9.304, 1.963, 7.478], [8.217, 1.155, 10.695], [8.743, 6.346, 7.664], [9.842, 10.011, 7.586], [1.532, 3.413, 12.685], [4.4, 3.028, 5.326], [7.247, 5.52, 12.59], [3.531, 5.275, 6.72], [5.272, 3.644, 9.877], [4.333, 5.087, 11.875], [7.236, 1.981, 5.574], [2.794, 10.474, 6.238], [9.833, 9.723, 5.986], [7.792, 6.409, 5.136], [6.176, 9.331, 11.194], [8.739, 1.86, 12.044], [3.943, 6.858, 6.346], [9.56, 0.832, 9.797], [7.516, 4.09, 8.759], [0.362, 8.081, 9.939], [2.828, 7.73, 5.533], [3.059, 2.506, 7.361], [2.815, 0.906, 7.591], [7.57, 10.193, 11.158], [2.377, 5.755, 19.684], [2.535, 6.93, 14.57], [0.053, 0.282, 14.831], [8.647, 2.8, 15.685], [0.384, 5.585, 23.434], [2.868, 1.504, 14.235], [7.257, 4.559, 19.547], [0.793, 6.746, 15.555], [2.135, 8.25, 22.329], [7.382, 5.586, 23.434], [4.037, 9.637, 15.328], [5.96, 7.428, 16.464], [7.384, 6.838, 21.85], [5.463, 5.707, 19.538], [9.133, 8.249, 22.332], [5.625, 3.246, 20.159], [7.381, 4.114, 22.046], [5.63, 2.998, 22.336], [0.382, 9.364, 22.046], [9.131, 4.438, 23.861], [7.384, 0.333, 23.44], [7.381, 1.587, 21.858], [9.565, 7.727, 16.306], [0.383, 0.332, 23.44], [5.638, 9.686, 23.861], [2.133, 4.436, 23.864], [1.973, 10.425, 15.383], [7.782, 6.355, 18.698], [7.386, 9.367, 22.043], [6.185, 2.005, 15.991], [5.982, 7.402, 18.509], [7.334, 9.858, 14.757], [5.628, 1.63, 23.812], [1.155, 6.794, 12.024], [2.131, 6.878, 23.802], [0.488, 4.689, 19.878], [5.633, 6.881, 23.804], [3.882, 5.586, 23.432], [2.054, 7.393, 18.576], [3.879, 4.112, 22.044], [9.131, 9.684, 23.864], [9.134, 1.628, 23.812], [5.34, 4.879, 13.681], [7.317, 0.943, 18.763], [7.413, 9.896, 19.943], [2.13, 1.626, 23.815], [9.306, 7.94, 18.362], [5.63, 4.44, 23.858], [1.853, 3.441, 17.059], [3.959, 7.38, 17.896], [3.544, 0.339, 18.917], [2.131, 2.995, 22.339], [0.382, 6.837, 21.849], [3.883, 6.838, 21.849], [2.135, 9.684, 23.859], [1.182, 3.433, 15.113], [9.135, 6.879, 23.806], [5.82, 8.698, 20.091], [2.098, 3.302, 20.286], [0.383, 1.586, 21.857], [10.272, 9.734, 18.11], [0.396, 3.497, 18.299], [9.131, 2.998, 22.338], [3.867, 4.45, 19.858], [3.88, 1.587, 21.857], [5.636, 8.25, 22.33], [9.087, 4.02, 20.225], [3.885, 0.333, 23.439], [3.887, 9.366, 22.046], [8.998, 8.72, 20.25], [3.984, 7.731, 15.845], [0.383, 4.112, 22.047], [3.446, 2.537, 11.213], [9.893, 5.811, 14.448], [7.597, 7.454, 14.774], [8.714, 0.38, 16.533], [0.035, 10.285, 12.528], [5.033, 6.828, 14.138], [6.776, 4.525, 15.129], [2.014, 8.606, 20.053], [0.126, 6.531, 18.9], [1.51, 0.38, 19.48], [1.898, 8.443, 16.568], [1.635, 5.597, 16.866], [1.913, 1.38, 16.871], [9.524, 3.768, 13.741], [3.213, 7.728, 12.514], [5.44, 0.72, 14.048], [3.643, 3.622, 18.033], [3.679, 3.987, 14.433], [5.107, 1.632, 18.281], [1.873, 9.434, 13.478]]}, "structure_after_r2SCAN": {"cell_angstrom": [10.5, 10.5, 29.0], "elements": "O O O Si O Si O Si O O O Si Si O Si O Si O O Si O O O Si Si O O O Si Si O Si O Si O Si O Si O Si O O Si O Si O O O O Si O O O O O O O O O O Si O Si O Si O O O O O Si O O O O O Hf O Hf Hf Hf Hf O O O O Hf O O Hf O O Hf O O Hf O O Hf O O O Hf O O O O Hf O Hf Hf O O O Hf O Hf O Hf O Hf O O Hf O O O O O O O O O O Hf Hf O Hf O Hf O O Hf O O O Ac Ac La O O O O La O O O La La La O O La O", "tags": "00010110010111000001011011011100011010101001101101001010110000110101000111112111221121212222221222112111212122122211121211122221211211212212211211111111111111111111", "positions_angstrom": [[5.747, 2.725, 7.48], [1.735, 3.892, 5.511], [0.318, 4.396, 7.657], [6.348, 3.02, 8.94], [6.294, 5.914, 7.34], [4.592, 3.656, 11.303], [1.365, 3.616, 9.896], [0.259, 4.372, 6.03], [9.318, 0.576, 5.249], [6.8, 3.958, 17.611], [5.131, 6.697, 5.244], [10.389, 6.896, 10.938], [0.779, 4.887, 9.119], [1.172, 1.224, 11.218], [8.843, 1.992, 5.909], [10.344, 5.91, 5.627], [7.461, 5.685, 8.442], [9.013, 8.357, 5.889], [1.593, 8.544, 7.613], [7.433, 6.694, 11.411], [6.5, 4.325, 5.289], [5.634, 9.012, 9.639], [4.919, 9.948, 12.029], [5.953, 2.95, 5.89], [1.656, 7.779, 9.017], [6.521, 7.964, 11.857], [3.918, 0.04, 8.476], [10.107, 5.517, 10.08], [2.18, 3.197, 13.994], [4.259, 8.972, 8.814], [9.634, 3.344, 5.419], [9.035, 6.769, 6.091], [1.346, 0.962, 8.282], [1.793, 2.668, 11.158], [5.505, 3.138, 12.558], [6.416, 5.857, 5.71], [8.958, 7.306, 11.589], [2.049, 9.017, 6.131], [6.975, 1.747, 9.678], [10.226, 0.905, 8.312], [7.176, 6.407, 9.846], [4.352, 7.884, 7.582], [3.193, 3.701, 6.239], [1.797, 6.164, 8.89], [6.929, 3.529, 16.051], [0.735, 9.336, 5.273], [3.018, 8.365, 9.756], [7.161, 9.134, 17.942], [9.304, 1.963, 7.478], [8.152, 1.206, 10.646], [8.743, 6.346, 7.664], [9.842, 10.011, 7.586], [1.402, 3.474, 12.55], [4.4, 3.028, 5.326], [7.15, 5.58, 12.527], [3.531, 5.275, 6.72], [5.228, 3.717, 9.827], [4.211, 5.175, 11.758], [7.236, 1.981, 5.574], [2.794, 10.474, 6.238], [9.833, 9.723, 5.986], [7.792, 6.409, 5.136], [6.129, 9.39, 11.156], [8.668, 1.99, 11.943], [3.943, 6.858, 6.346], [9.495, 0.834, 9.765], [7.516, 4.09, 8.759], [0.318, 8.104, 9.871], [2.828, 7.73, 5.533], [3.059, 2.506, 7.361], [2.815, 0.906, 7.591], [7.52, 10.254, 11.144], [2.04, 5.992, 19.541], [2.312, 7.082, 14.508], [-0.159, 0.425, 14.694], [8.41, 3.02, 15.582], [0.031, 5.85, 23.266], [2.649, 1.651, 14.189], [6.924, 4.787, 19.422], [0.523, 6.96, 15.432], [1.782, 8.514, 22.161], [7.03, 5.851, 23.266], [3.796, 9.802, 15.244], [5.659, 7.577, 16.365], [7.032, 7.103, 21.682], [5.127, 5.93, 19.404], [8.78, 8.514, 22.164], [5.278, 3.475, 19.99], [7.029, 4.379, 21.878], [5.277, 3.263, 22.168], [0.03, 9.629, 21.878], [8.779, 4.703, 23.693], [7.032, 0.598, 23.272], [7.028, 1.852, 21.69], [9.295, 7.961, 16.179], [0.03, 0.597, 23.272], [5.285, 9.951, 23.693], [1.78, 4.701, 23.696], [1.726, 10.592, 15.338], [7.464, 6.572, 18.579], [7.033, 9.632, 21.875], [5.941, 2.232, 15.835], [5.655, 7.616, 18.4], [7.056, 10.038, 14.619], [5.275, 1.895, 23.644], [1.088, 6.825, 11.95], [1.778, 7.143, 23.634], [0.148, 4.919, 19.717], [5.28, 7.146, 23.636], [3.529, 5.85, 23.264], [1.72, 7.65, 18.469], [3.527, 4.377, 21.876], [8.778, 9.949, 23.696], [8.782, 1.893, 23.644], [5.116, 5.01, 13.615], [7.036, 1.174, 18.596], [7.074, 10.129, 19.779], [1.778, 1.891, 23.647], [8.976, 8.145, 18.237], [5.278, 4.705, 23.69], [1.514, 3.652, 16.932], [3.636, 7.598, 17.802], [3.3, 0.578, 18.729], [1.778, 3.26, 22.171], [0.03, 7.102, 21.681], [3.53, 7.103, 21.68], [1.783, 9.948, 23.691], [0.932, 3.605, 14.959], [8.783, 7.144, 23.638], [5.479, 8.934, 19.945], [1.753, 3.525, 20.112], [0.03, 1.85, 21.689], [10.018, 9.906, 18.012], [0.045, 3.733, 18.142], [8.778, 3.262, 22.17], [3.525, 4.682, 19.697], [3.527, 1.851, 21.689], [5.283, 8.514, 22.162], [8.752, 4.239, 20.077], [3.532, 0.598, 23.271], [3.535, 9.63, 21.877], [8.655, 8.956, 20.096], [3.721, 7.898, 15.77], [0.03, 4.377, 21.879], [3.399, 2.58, 11.148], [9.656, 6.016, 14.309], [7.35, 7.574, 14.696], [8.467, 0.551, 16.405], [-0.116, 10.393, 12.445], [4.799, 6.954, 14.016], [6.552, 4.763, 15.052], [1.704, 8.868, 19.926], [-0.196, 6.748, 18.748], [1.25, 0.662, 19.332], [1.622, 8.655, 16.44], [1.309, 5.78, 16.73], [1.554, 1.569, 16.777], [9.276, 3.943, 13.623], [3.077, 7.89, 12.482], [5.223, 0.832, 13.967], [3.31, 3.853, 17.867], [3.458, 4.134, 14.335], [4.839, 1.909, 18.084], [1.689, 9.55, 13.407]]}, "run_times": ["melt and quench of 2 cells with the learned potential PET-MAD, 64 runs (164 atoms): 1,995 to 6,386 s each on 4 vCPUs (AMD EPYC, Intel Xeon).", "r²SCAN relaxation, 128 runs (164 atoms): 280 to 3,078 s each on 16 vCPUs (AMD EPYC, Intel Xeon).", "HSE06 single point, 4 runs (164 atoms): 790 to 1,304 s each on 16 vCPUs (AMD EPYC, Intel Xeon)."]}